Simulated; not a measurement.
{"reaction": "Ge(NH2)2(NMe2)2 → Ge(NH2)(NMe2)2 + NH2", "what": "Loss of NH2 from diaminobis(dimethylamino)germane as a radical, in the gas", "ligands": {"NH2": "amido", "NMe2": "dimethylamido"}, "about": "Each species is calculated as one uncharged molecule in vacuum, in its lowest form found, whatever its form in a real solid, liquid or vapour. Molecules are chosen to fill series, and some have never been made.", "series": ["Loss of NH2 from M(NH2)2(NMe2)2 as a radical, in the gas", "Loss of X from Ge(NMe2)2X2 as a radical, in the gas", "Loss of NH2 from Ge(NH2)2Z2 as a radical, in the gas", "Loss of NH2 from Ge(NH2)ₙ(NMe2)₄₋ₙ as a radical, in the gas"], "method": {"program": "The DFT code, in Gaussian basis sets, with all electrons and scalar relativity (X2C).", "structures": "Shapes, conformers and spins were searched with the learned potential OrbMol-v2. The lowest few of each spin were then relaxed in PBE0-D3(BJ), which also gave the harmonic vibrations. That used x2c-TZVPPall on C and H, and the energies' basis on other atoms.", "energies": "Single points on those structures, each with a search for lower electronic states, in x2c-TZVPPall (quadruple zeta from K on) with added diffuse functions, and with no counterpoise correction. Open shells are unrestricted, and so is a singlet where that lowers it. Each species has the spin that is lowest in ωB97M-V, which is the main method. ωB97M(2) is a double hybrid.", "CCSD(T)": "On restricted Hartree–Fock orbitals, in x2c-TZVPPall, plus MP2's change on going to x2c-QZVPPall with added diffuse functions. Hf to Hg instead have cc-pwCVTZ-PP and cc-pwCVQZ-PP, with core potentials. The valence is correlated, with any shells just under it, and the rest is frozen. It isn't extrapolated to a complete basis.", "thermal_terms": "An ideal gas at 1 bar, of rigid rotors with PBE0-D3(BJ)'s unscaled harmonic vibrations. The entropy of modes under about 100 cm⁻¹ is damped by Grimme's formula. Only one conformer counts, so entropies and free energies of floppy molecules are rough. All the methods share these terms, and the spin–orbit shift.", "charges_and_bond_orders": "Intrinsic charges and spin populations come from the DFT code's own form of intrinsic atomic orbitals, and bond orders are Wiberg–Mayer indices in similar orbitals.", "spin_orbit_coupling": "Only degenerate radicals' first-order lowering is counted, from their PBE0 orbitals, or for a free atom from the DFT code's built-in PBE atom."}, "check_against_measurements": "This reaction counts as unchecked, as the check had too few cases like it. On 36 measured main-group bond enthalpies (nearly all to H, halogens or alkyls, and none of them to Ga or In), ωB97M-V is off by a mean of 10 kJ/mol (3.1%), and passes the marks that were set beforehand.", "check_of_the_search": "Of 139 random reactions that were searched again, with 2.5 times the effort and other random starts, 0 of 263 species and 2 of 32 saddles came out over 4 kJ/mol lower. The largest fall in a barrier was 41 kJ/mol (13%). The reaction enthalpies moved by a mean of 0.1 kJ/mol (0.04%). That leaves out 1 whose repeat hadn't ended.", "products_less_reactants": {"enthalpy_at_298_K_kJ_per_mol": {"ωB97M-V": 361.8, "PBE0-D3(BJ)": 345.0, "r²SCAN-D4": 325.1, "ωB97M(2)": 369.4, "CCSD(T)": 367.1}, "agreement": "The 5 values agree on its sign. They span 44 kJ/mol, or 12% of ωB97M-V's.", "its_parts_kJ_per_mol": {"ωB97M-V electronic energy": 378.4, "spin–orbit shift": 0.0, "PBE0-D3(BJ) zero-point energy": -21.6, "heating to 298 K": 5.1}, "PBE0-D3(BJ)_entropy_at_298_K_J_per_mol_K": 175, "ωB97M-V_Gibbs_energy_at_1_bar_kJ_per_mol": {"298 K": 310, "500 K": 274, "700 K": 238}, "D3(BJ)_dispersion's_part_of_PBE0's_value_kJ_per_mol": 9.2}, "the_broken_bond_in_PBE0-D3(BJ)": {"ligand": "NH2", "distances_Å": {"Ge–N": 1.831}, "bond_order": 0.86, "relaxed_force_constant_N_per_m": 316, "ligand's_intrinsic_charge_e": -0.34, "ligand's_Bader_charge_e": -0.54, "electronic_energy_to_part_the_unrelaxed_fragments_kJ_per_mol": 383, "their_relaxation_afterwards_kJ_per_mol": {"the rest": -20, "the ligand": -2}}, "ceilings_on_the_rate": {"method": "A rough ceiling, as no path was searched: the equilibrium constant, times the rate at which the two products would rejoin if every collision of hard spheres 5 Å across did so, and at most kT/h. A barrier to rejoining, a change of spin or the need to line up makes the real rate lower, perhaps by powers of ten. It's the forward rate alone, in the high-pressure limit, so a small molecule at a reactor's pressure can be far slower, and a surface far faster. The rates aren't checked against measurements, and an error of 10 kJ/mol changes one 8-fold at 300 °C. The methods share their entropies, whose error can be tenfold too, and isn't in the spread.", "200 °C": {"log10_of_the_rate_per_s": {"ωB97M-V": -20.7, "PBE0-D3(BJ)": -18.9, "r²SCAN-D4": -16.7, "ωB97M(2)": -21.6, "CCSD(T)": -21.3}, "spread_across_methods_in_powers_of_ten": 4.9, "in_ωB97M-V": {"set_by": "the products' parting", "ΔH_kJ_per_mol": 361, "log10_of_the_prefactor_of_exp(−ΔH/RT)_per_s": 19.2}}, "300 °C": {"log10_of_the_rate_per_s": {"ωB97M-V": -13.8, "PBE0-D3(BJ)": -12.3, "r²SCAN-D4": -10.4, "ωB97M(2)": -14.5, "CCSD(T)": -14.3}, "spread_across_methods_in_powers_of_ten": 4.0, "in_ωB97M-V": {"set_by": "the products' parting", "ΔH_kJ_per_mol": 361, "log10_of_the_prefactor_of_exp(−ΔH/RT)_per_s": 19.1}}, "400 °C": {"log10_of_the_rate_per_s": {"ωB97M-V": -8.9, "PBE0-D3(BJ)": -7.6, "r²SCAN-D4": -6.1, "ωB97M(2)": -9.5, "CCSD(T)": -9.3}, "spread_across_methods_in_powers_of_ten": 3.4, "in_ωB97M-V": {"set_by": "the products' parting", "ΔH_kJ_per_mol": 360, "log10_of_the_prefactor_of_exp(−ΔH/RT)_per_s": 19.0}}}, "species": [{"species": "Ge(NH2)2(NMe2)2", "name": "diaminobis(dimethylamino)germane", "formula": "C4H16GeN4", "spin": "singlet", "starts_relaxed": {"by the learned potential": 32, "by DFT, until clearly higher": 3}, "in_PBE0-D3(BJ)": {"bonds_to_the_centre": [{"ligand": "NH2", "count": 2, "distances_Å": {"Ge–N": 1.831}, "bond_order": 0.86, "relaxed_force_constant_N_per_m": 316, "ligand's_intrinsic_charge_e": -0.34}, {"ligand": "NMe2", "count": 2, "distances_Å": {"Ge–N": 1.826}, "bond_order": 0.82, "relaxed_force_constant_N_per_m": 323, "ligand's_intrinsic_charge_e": -0.33}], "angles_degrees": {"N–Ge–N": [103, 104, 105, 121]}, "centre's_charge_e": {"intrinsic": 1.34, "Bader": 2.2}, "dipole_moment_D": 0.15, "highest_filled_level_eV": -5.99, "orbital_gap_eV": 5.63, "zero_point_energy_kJ_per_mol": 570.0, "entropy_at_298_K_J_per_mol_K": 480, "strongest_harmonic_infrared_bands_[cm⁻¹,km/mol]": [[565, 134], [582, 183], [999, 194], [2958, 432], [3024, 225]], "atoms_Å": "Ge 0.000 0.000 0.000; N 1.087 -0.577 -1.356; H 2.002 -0.861 -1.037; H 1.198 0.085 -2.111; N 0.137 -1.349 1.231; H -0.018 -2.264 0.834; H -0.463 -1.239 2.037; C -2.656 0.925 -0.010; N -1.594 0.368 -0.811; C -2.080 -0.520 -1.839; H -3.283 0.151 0.461; H -3.317 1.544 -0.629; H -2.248 1.556 0.782; H -1.249 -0.965 -2.385; H -2.698 -1.338 -1.433; H -2.703 0.030 -2.554; C 1.467 1.490 1.897; N 0.393 1.519 0.934; C 0.291 2.787 0.254; H 2.442 1.744 1.451; H 1.279 2.216 2.697; H 1.551 0.502 2.349; H -0.500 2.756 -0.496; H 0.052 3.584 0.968; H 1.228 3.074 -0.251"}}, {"species": "Ge(NH2)(NMe2)2", "name": "amidobis(dimethylamido)germanium", "formula": "C4H14GeN3", "spin": "doublet", "⟨S²⟩_in_ωB97M-V": 0.757, "starts_relaxed": {"by the learned potential": 32, "by DFT, until clearly higher": 3}, "in_PBE0-D3(BJ)": {"bonds_to_the_centre": [{"ligand": "NH2", "count": 1, "distances_Å": {"Ge–N": 1.856}, "bond_order": 0.93, "relaxed_force_constant_N_per_m": 265, "ligand's_intrinsic_charge_e": -0.31}, {"ligand": "NMe2", "count": 2, "distances_Å": {"Ge–N": 1.861}, "bond_order": 0.91, "relaxed_force_constant_N_per_m": 254, "ligand's_intrinsic_charge_e": -0.27}], "angles_degrees": {"N–Ge–N": [103, 105, 106]}, "centre's_charge_e": {"intrinsic": 0.83, "Bader": 1.47}, "centre's_intrinsic_spin_population": 0.49, "dipole_moment_D": 0.63, "highest_filled_level_eV": -4.97, "orbital_gap_eV": 2.69, "zero_point_energy_kJ_per_mol": 498.0, "entropy_at_298_K_J_per_mol_K": 461, "strongest_harmonic_infrared_bands_[cm⁻¹,km/mol]": [[569, 117], [985, 151], [2961, 109], [2972, 396], [3025, 160]], "atoms_Å": "Ge 0.000 0.000 0.000; N -0.629 -0.200 1.734; H -0.239 0.497 2.356; H -1.636 -0.185 1.820; C 2.704 0.920 -0.393; N 1.419 1.188 0.197; C 1.099 2.594 0.229; H 2.784 1.259 -1.438; H 3.484 1.445 0.173; H 2.918 -0.147 -0.355; H 0.106 2.753 0.657; H 1.823 3.130 0.855; H 1.115 3.064 -0.766; C 1.170 -1.833 -1.812; N 0.785 -1.620 -0.440; C 0.390 -2.833 0.231; H 1.402 -0.885 -2.301; H 2.067 -2.463 -1.861; H 0.386 -2.330 -2.402; H 1.239 -3.526 0.274; H 0.076 -2.610 1.250; H -0.431 -3.356 -0.283"}}, {"species": "NH2", "name": "aminyl radical", "formula": "H2N", "smiles": "[NH2]", "spin": "doublet", "⟨S²⟩_in_ωB97M-V": 0.753}], "run_times": ["search over shapes, conformers and spins, with the learned potential OrbMol-v2, 3 runs (3 to 25 atoms): 13 to 278 s each on 4 vCPUs (AMD EPYC).", "PBE0-D3(BJ) relaxations and vibrations, in the DFT code, 2 runs (22 to 25 atoms): 477 to 478 s each on 8 vCPUs (AMD EPYC).", "single points in four functionals, with PBE0's charges and bond orders, in the DFT code, 2 runs (22 to 25 atoms): 129 to 188 s each on 8 vCPUs (AMD EPYC).", "PBE0-D3(BJ) relaxations and vibrations, in the DFT code (3 atoms): 11 s on 4 vCPUs (AMD EPYC).", "single points in four functionals, with PBE0's charges and bond orders, in the DFT code (3 atoms): 13 s on 4 vCPUs (AMD EPYC).", "CCSD(T) in a triple-zeta basis, and MP2 in a quadruple-zeta one, in the DFT code, 2 runs (22 to 25 atoms): 28 to 52 s each on one H200.", "CCSD(T) in a triple-zeta basis, and MP2 in a quadruple-zeta one, in the DFT code (3 atoms): 6 s on 4 vCPUs (AMD EPYC).", "PBE0-D3(BJ) single points of the two unrelaxed fragments, in the DFT code (22 atoms): 11 s on 8 vCPUs (AMD EPYC)."]}